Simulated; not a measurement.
{"formula": "Bi2Ge3O9", "space_group": "P6_3/m", "property": "point defect", "of": {"defect": "Al on Ge's site"}, "method": {"name": "HSE06 supercell at one k-point, with the atoms held where r²SCAN left them after a search in PBEsol, and corrected for its size", "program": "VASP 6.6.1, with our DFT code for the band gap and the permittivities, and pydefect 0.10.1 for the correction", "known_error": "Only two deep acceptors' levels were checked, which were 0.06 and 0.13 eV deeper than measured; it binds localised holes less deeply than our study in r²SCAN, by up to 2 eV in the widest gaps."}, "notes": ["Charges from +1 to −1 were calculated, in a supercell of 84 atoms whose images lie 9.9 Å apart. There, at one mean-value k-point, away from Γ, VASP relaxed eight defect structures with PBEsol, and then, with r²SCAN, the best at each charge that the defect held. A relaxation stops, often at its first step in the second functional, once it is predicted to gain under 4 meV more in the first or 8 meV in the second, and that gain is counted. One that runs out of steps may have up to 50 meV left. The size correction (after Kumagai and Oba) uses a static permittivity of 8.5 to 11.9 by axis.", "This Al has no valence electron left to give once the defect's charge is −1, so at +1 the further holes are on the host's atoms, some of which may have formed a new bond. Only the nearest neighbours are listed, so longer bonds may be left out.", "In such a compound of Bi, HSE06's gap may be too wide as well as too narrow, and the levels' depths err with it.", "The remaining notes are on the crystal's structure and ground state.", "With spin–orbit coupling a gap in r²SCAN is usually too narrow, so it needn't be nearer the real one than the gap without."], "caution": "Some of these results are doubtful; see the notes after them.", "structure": {"cell": {"a": 7.001, "c": 9.904}, "sites": [["Bi", "4f", "1/3", "2/3", 0.0265], ["Ge", "6h", 0.2915, 0.0745, 0.25], ["O", "6h", 0.0662, 0.7999, 0.25], ["O", "12i", 0.0787, 0.6507, 0.603]], "relaxed_in": "r²SCAN", "starting_structure": "a measured one from the Crystallography Open Database"}, "values": {"host_band_gap_eV": 4.53, "stable_charges": null, "transition_levels": [{"charges": "+1/-1", "above_valence_band_eV": null, "below_conduction_band_eV": null}]}, "ground_state": {"method": "r²SCAN", "program": "our DFT code", "energy_above_hull_meV_per_atom": 21, "magnetic_order": "none"}, "notes_on_the_results": {"notes": ["VASP then ran HSE06 on three of the defect's structures and on the perfect cell, with the atoms held. Those are the states that were stable in r²SCAN or might become so, and the hybrid hasn't tested any other charge. The valence-band top is the perfect cell's highest level, moved by r²SCAN's step from its k-point to the true top, and the gap of 4.5 eV is HSE06's by our DFT code. These values leave out spin–orbit coupling, which narrows the ground state's gap by 0.15 eV.", "As the Fermi level rises through the gap, the defect's charge seems to go from +1 to −1. (+1/−1) isn't settled: at a charge of 0, the study in r²SCAN, with self-interaction taken out, traps its hole, and the hybrid binds it less than that study does, and by under 0.6 eV if at all, on a structure from that study. Whatever that state's energy, the charges +1 and −1 cross 0.58 eV above the valence-band top and 3.95 eV below the conduction-band bottom, so the acceptor level is at least that deep. The charge of +1 may not be stable at all, since the state at a charge of 0 may lie lower.", "Counting from the valence-band top, the study from r²SCAN's energies, in the same gap, has (+1/0) unsettled at 0.02 eV; (0/−1) at 0.95 eV. That study's energy at a charge of 0 isn't plain r²SCAN's, whose self-interaction tends to spread a carrier. The trapped hole's energy is taken from its orbital, as calculated in the same structure without that carrier.", "At a charge of −1, it has 4 O at 1.75 Å, where Ge had 4 O at 1.73 to 1.78 Å. At a charge of +1, it has 4 O at 1.73 to 1.87 Å, where Ge had 4 O at 1.73 to 1.78 Å, and lies 0.7 Å off the site, and 2 O atoms have moved 1.2 Å off their sites.", "At a charge of +1, HSE06 leaves a force of 0.8 eV/Å, net of any in the perfect cell, on an atom, so that state might gain up to some tenths of an eV by relaxing. With self-interaction taken out, the study in r²SCAN traps a hole 0.95 eV from the valence-band top, at a charge of 0. Methods can differ by half an eV or more on such a carrier, even on one structure.", "These further numbers aren't settled. A state at a charge of 0 isn't counted, since a carrier is bound less than in r²SCAN with its self-interaction taken out. If it is counted, then by HSE06's own states, at +1, 0 and −1, the metastable (0/−1) lies 0.45 eV above the valence-band top.", "The remaining notes are on the crystal's structure and ground state.", "Without spin–orbit coupling, a wide gap in r²SCAN of an oxide of Bi is typically within about 10% of the measured edge of absorption."]}, "run_times": {"this_property": ["Our DFT code, r²SCAN single point, 2 runs (28 atoms): 14 s (48 k-points) and 19 s (108 k-points) on 4 vCPUs.", "Our DFT code, HSE06 single point (28 atoms, 18 k-points): 51 s on 16 vCPUs (AMD EPYC).", "Our DFT code, r²SCAN single point with band energies (28 atoms, 48 k-points, bands at 4 k-points): 9 s on 4 vCPUs (Intel Xeon 6975P-C).", "Our DFT code, r²SCAN DFPT Γ-point phonons, permittivity and Born charges with their ground state (28 atoms, 48 k-points, 48-point k-mesh for the density and further k-points of its own for the field's response): 2.8 min on 4 vCPUs (AMD EPYC 9R05).", "pydefect, finite-size charge corrections, 15 runs: 2 to 6 s each on 4 vCPUs, summing to 50 s.", "Its runs, timed or not, include those on the perfect crystal, and the semilocal search for the defect's structures."]}}